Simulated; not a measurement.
{"formula": "Cu2Ti3V(PO4)6", "space_group": "P1", "property": "plasma frequency and Fermi velocity", "method": {"name": "r²SCAN+U (U = 1.4 eV on Ti and 1 eV on V)", "program": "The DFT code and BoltzTraP2 26.3.1", "known_error": "In our tests on 28 metals, its plasma frequencies missed the measured ones by 13% in the median and were mostly too high, most of all in the magnets Fe and FeSn, at 1.7 and 2.6 times the measured."}, "notes": ["BoltzTraP2 interpolated the bands from 666 irreducible k-points. The sums over the Fermi surface are at 300 K, without spin–orbit coupling. The plasma frequency is Drude's, unscreened. All electrons are taken to have one mean free path λ, which isn't calculated. Correlations that make electrons heavier are left out.", "These figures depend on the U, and this method can leave a real Mott insulator metallic.", "These are the figures of the magnetic order that is given, and can change much with that order.", "The remaining notes are on the crystal's structure and ground state.", "r²SCAN binds monovalent Cu in oxides too weakly against divalent Cu and the metal, by about 0.1 eV for each Cu atom in our test against measurement. So it makes Cu₂O unstable against CuO and Cu, though the real one is stable.", "r²SCAN+U can choose the wrong magnetic order, or give one to a crystal that really has none.", "With a U, an order of the d orbitals can distort a crystal far more than it really does."], "caution": "Some of these results are doubtful; see the notes after them.", "values": {"plasma_frequency_eV": 0.24, "rms_fermi_velocity_1e5_m_per_s": 0.34, "resistivity_times_mean_free_path_1e-16_ohm_m2": 320, "lowest_plasma_frequency_eV": 0.11, "highest_plasma_frequency_eV": 0.36, "resistivity_times_mean_free_path_along_best_axis_1e-16_ohm_m2": 145, "resistivity_times_mean_free_path_along_worst_axis_1e-16_ohm_m2": null, "spin_polarisation_of_current_percent": 100}, "structure": {"cell": {"a": 8.489, "b": 8.556, "c": 8.588, "alpha": 60.17, "beta": 60.67, "gamma": 60.35}, "sites": [["Cu", "1a", 0, 0, 0], ["Cu", "1a", 0.4791, 0.5616, 0.3564], ["Ti", "1a", 0.075, 0.6428, 0.6507], ["Ti", "1a", 0.5687, 0.1437, 0.1456], ["Ti", "1a", 0.9158, 0.3629, 0.3722], ["V", "1a", 0.4228, 0.862, 0.8563], ["P", "1a", 0.2374, 0.9727, 0.2449], ["P", "1a", 0.2405, 0.5455, 0.9688], ["P", "1a", 0.2545, 0.2555, 0.5381], ["P", "1a", 0.7441, 0.7534, 0.4664], ["P", "1a", 0.7522, 0.4553, 0.0374], ["P", "1a", 0.7545, 0.0356, 0.7584], ["O", "1a", 0.0613, 0.1267, 0.3129], ["O", "1a", 0.0647, 0.4983, 0.1296], ["O", "1a", 0.0744, 0.3175, 0.4932], ["O", "1a", 0.2262, 0.9564, 0.0811], ["O", "1a", 0.229, 0.7383, 0.9537], ["O", "1a", 0.2409, 0.0939, 0.727], ["O", "1a", 0.2469, 0.5647, 0.779], ["O", "1a", 0.2534, 0.7766, 0.4087], ["O", "1a", 0.2658, 0.425, 0.5478], ["O", "1a", 0.421, 0.01, 0.1888], ["O", "1a", 0.4235, 0.3827, 0.0081], ["O", "1a", 0.4324, 0.1991, 0.375], ["O", "1a", 0.5629, 0.8026, 0.626], ["O", "1a", 0.5677, 0.6165, 0.0131], ["O", "1a", 0.5744, 0, 0.8111], ["O", "1a", 0.7424, 0.4286, 0.2354], ["O", "1a", 0.7464, 0.5909, 0.4338], ["O", "1a", 0.7499, 0.923, 0.2783], ["O", "1a", 0.7564, 0.2254, 0.5964], ["O", "1a", 0.7665, 0.0441, 0.9286], ["O", "1a", 0.7666, 0.2636, 0.0488], ["O", "1a", 0.9227, 0.6968, 0.5117], ["O", "1a", 0.9311, 0.4982, 0.8799], ["O", "1a", 0.9354, 0.8729, 0.7005]], "relaxed_in": "r²SCAN+U (U = 1.4 eV on Ti and 1 eV on V)", "starting_structure": "a calculated one from the Materials Project"}, "ground_state": {"method": "r²SCAN+U", "program": "dft", "energy_above_hull_meV_per_atom": 11, "magnetic_order": "ferrimagnetic", "kind_of_order_is_decided_in_this_method": false}, "notes_on_the_results": {"notes": ["The plasma frequency is 0.36 eV at 6° from [1−10], 0.16 at 3° from [11−1] and 0.11 at 4° from c, with a root mean square of 0.24.", "The resistivity times λ is 145 × 10⁻¹⁶ Ω m² at 5° from [1−10], 641 at 2° from [11−1] and 1100 at 3° from c, with a harmonic mean of 320. A product of over 999 isn't given as a value, since it is only rough, and the k-mesh's noise can make it far too low.", "The mean plasma frequency is 0.24 eV for the majority spin and 0.00 eV for the minority spin, which add in squares. In these sums the two spins have 0.23 and 0.00 states per eV and atom. With one relaxation time, the current's spin polarisation is 100%, in favour of the majority spin.", "A plasma frequency under 0.2 eV may be mostly the k-mesh's noise.", "The remaining notes are on the crystal's structure and ground state.", "The crystal's relaxation moved far from the starting structure.", "The crystal's relaxation began in space group R3 with 36 atoms in the primitive cell, and didn't keep that symmetry.", "The magnetic order is undecided, since the lowest states are too close to rank with confidence.", "The ground state's Fermi level lies less than 0.1 eV below a gap of about 1.1 eV, with 1 hole between them for every 36 atoms.", "The crystal comes out as a metal with its U, which suits insulators: a U favours moments, and an order of charges or orbitals that would open a gap can be missed."]}, "run_times": {"this_property": ["r²SCAN+U single point with band energies, 6 runs (36 atoms, 6×6×6 k-mesh, spin-polarised): from 4.8 min (bands at 112 k-points) to 7.2 min (bands at 333 k-points) on 16 vCPUs (AMD EPYC), summing to 37 min.", "BoltzTraP2, band interpolation and Boltzmann transport, 3 runs (36 atoms, 3 bands): from 3 s (112 irreducible k-points) to 3 s (666 irreducible k-points) on 4 vCPUs, summing to 9 s.", "Together these used 10 vCPU-hours."]}}